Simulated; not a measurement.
{"formula": "Ba2In2O5", "space_group": "Pmm2", "property": "surface energy and band edges", "of": {"face": "(0 0 1)", "terminations": ["half a plane of Ba2O, with O at 0.99 Å beneath it as cut", "half a plane of Ba2O, with 2 O at 1.92 Å beneath it as cut"]}, "method": {"name": "r²SCAN on a slab", "program": "dft"}, "notes": ["The cut leaves half of one plane on each side, and a face that ends in a whole plane can have very different values.", "The cut breaks 19.7 Ba–O (2.64 to 3.16 Å) and 2.8 In–O (2.13 Å) bonds per nm², for the two new faces together.", "The slab's two sides differ, so its energy and stress are their means, and any pair of numbers is in the order of the terminations.", "The slab is bare and stoichiometric. A learned potential (PET-OMat) chose its cut.", "The remaining notes are on the crystal's structure and ground state.", "The gap of an oxide of Zn, Cd, In or tetravalent Sn in r²SCAN is often half the real one."], "caution": "Some of these results are doubtful; see the notes after them.", "values": {"mean_surface_energy_J_per_m2": null, "ionisation_energy_eV": null, "electron_affinity_eV": null}, "structure": {"cell": {"a": 4.12, "b": 8.627, "c": 4.253}, "sites": [["Ba", "2g", 0, 0.2176, 0], ["In", "1c", 0.5, 0, 0.4905], ["In", "1d", 0.5, 0.5, 0.5727], ["O", "1a", 0, 0, 0.5058], ["O", "1b", 0, 0.5, 0.7631], ["O", "1c", 0.5, 0, 0.9905], ["O", "2h", 0.5, 0.2723, 0.4477]], "relaxed_in": "r²SCAN", "starting_structure": "a calculated one from the Alexandria database", "slab": {"atoms": 90, "thickness_A": 21.3, "surface_cell": {"a": 4.12, "b": 17.25, "gamma": 90.0}}}, "ground_state": {"method": "r²SCAN", "program": "dft", "energy_above_hull_meV_per_atom": 60, "magnetic_order": "none"}, "notes_on_the_results": {"notes": ["As cut, the slab has an electric field inside, from a polar cut or from charge that passes between its sides, and it wasn't relaxed. Another termination of this face needn't have one. Such a field tilts a slab's levels, and makes its energy depend on its thickness. So its figures are unreliable, and none is given as a value.", "The remaining notes are on the crystal's structure and ground state.", "Another structure of this formula, one from the Materials Project in space group Ima2, lies 59 meV per atom below the crystal."], "on_the_method": {"known_error": "None applies, since it gives no value."}}, "run_times": {"this_property": ["The learned potential PET-OMat, first guess at the structure, which DFT may not use (9 atoms): 7 s on 4 vCPUs (AMD EPYC).", "The learned potential PET-OMat, screening and relaxations of candidate slabs, 6 runs (at most 128 atoms): from 28 s (1 face) to 5.8 min (12 faces) on 16 vCPUs, summing to 12 min.", "r²SCAN single point, 30 runs: from 19 s (9 atoms, 1,404 k-points) to 9.4 min (90 atoms, 42 k-points, cell with vacuum) on 16 vCPUs, summing to 69 min.", "r²SCAN single point, 12 runs: from 14 s (9 atoms, 90 k-points) to 70 s (36 atoms, 15 k-points, cell with vacuum) on 4 vCPUs (Intel Xeon), summing to 6.5 min.", "r²SCAN relaxation in a fixed cell, 10 runs (cell with vacuum): from 21 s (36 atoms, 8 k-points, 9 steps) to 10 min (90 atoms, 20 k-points, 11 steps) on 16 vCPUs, summing to 22 min.", "r²SCAN single point with band energies, 2 runs (28 k-points, bands at 26 k-points, cell with vacuum): 2.0 min (45 atoms) and 2.7 min (54 atoms) on 16 vCPUs (Intel Xeon).", "r²SCAN single point with band energies, 2 runs (9 atoms, bands at 1 k-point): 12 s (75 k-points) and 18 s (120 k-points) on 4 vCPUs (Intel Xeon).", "HSE06 single point with band energies (9 atoms, 120 k-points, bands at 1 k-point): 27 s on 16 vCPUs (Intel Xeon).", "HSE06 single point, 3 runs (cell with vacuum): from 30 s (27 atoms, 8 k-points) to 1.9 min (36 atoms, 15 k-points) on 16 vCPUs, summing to 4.1 min.", "Together these used 30 vCPU-hours.", "These runs were for 10 cuts of its faces together."]}}